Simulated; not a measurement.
{"property": "capture of carriers at a defect's level", "host": "4H-SiC", "formula": "SiC", "space_group": "P6_3mc", "defect": "Ti on a site of Si next to a vacancy of Si", "symbol": "Ti_Si–v_Si", "level": "(-1/-2)", "lies_on": "the hexagonal site of Si and the quasi-cubic site of Si", "series": ["Capture at the levels of Ti_Si–v_Si in 4H-SiC", "Capture at the (-1/-2) level of Ti_Si in 4H-SiC, alone and with a neighbouring defect", "Capture at the (-1/-2) level of v_Si in 4H-SiC, alone and with a neighbouring defect"], "method": "Every value is calculated by DFT, and not measured, in our plane-wave PAW DFT code. Each is under its method's name: the screened hybrid HSE06; DD-r²SCAN, which is r²SCAN with a share of 1/ε∞ = 0.151 of unscreened exact exchange; the middle-range hybrid HISS; or plain r²SCAN, whose gap is too narrow. The cell has 160 sites, on r²SCAN's lattice, with a shifted 2×2×2 k-mesh and smooth cutoffs centred on 390 eV (HSE06, DD-r²SCAN, HISS and r²SCAN). Each charge's start came from a search of many sites, shapes and spins in r²SCAN and HSE06, on an earlier build. HSE06 relaxed those starts. To find two states that a downhill path joins, one charge's structure is then given the other charge and relaxed. Each method relaxed both states at those spins, and followed each along the line through the minima, with closed shells kept unpolarised. Lower electronic states were searched for at both minima's structures, and not at the other points. The points take a looser SCF tolerance than the default, which moved a test's energy by under 0.2 meV. Where the carrier leaves its orbital on the defect, the difference of the two curves is extended as a straight line. Levels have Kumagai and Oba's correction (Phys. Rev. B 89, 195205), and count from that method's own band edges. The ions beyond the cell are added, as a second vibration that a point charge displaces, to the relaxation energies, Huang–Rhys factors, light, barriers and cross-sections. Cross-sections follow Alkauskas, Yan and Van de Walle (Phys. Rev. B 90, 075202), on each method's anharmonic curves. All take HSE06's electron–phonon coupling with the bands within 26 meV of the edge, uncorrected for the cell's charge, and a point charge's Sommerfeld factor at HSE06's harmonic mean mass. That analysis is by our own code. There is no spin–orbit coupling, dispersion term, vibrational entropy or narrowing of the gap by vibrations.", "lab_check": {"result": "This kind missed most of the marks that were set before it was compared with measurements. Only its levels passed. The figures are HSE06's, mostly for Si, Ge and GaN, and no gate oxide or silicon nitride was checked.", "levels": "Passed in HSE06 and DD-r²SCAN, and missed in the other two. 55 of 57 were found, and missed by 0.13 eV on average (10% of the gap), and by up to 0.67. DD-r²SCAN's missed by 0.13, HISS's by 0.18 and r²SCAN's by 0.28. Differences within a host missed by 0.14 eV, which is 90% of their mean size, though those over 0.2 eV had the right sign in 93% of pairs. The only three in oxides (Ga₂O₃ and ZnO) were all about 0.4 eV too shallow (34 to 71% of their depth). HSE06's gaps of GaN and AlN are 8% too narrow, and the other hybrids' 5 to 16% too wide. Oxides' gaps may be further off.", "relaxation_energies": "Missed. 20 were too large by 0.17 eV on average (53% of the measured mean), as an offset and not a factor, and the other hybrids' were larger still. In GaN about 0.07 eV of that comes from how the measured ones are defined. Changes within a host were good to 28%, and those over 0.1 eV had the right sign in 96% of pairs. Ten phonon energies were 37% too low, largely as they leave out the ions beyond the cell.", "light": "Missed. All 16 energies were too low, by 0.45 eV on average (17%; DD-r²SCAN's missed by 12% and HISS's by 11%) and by up to 1.3 in ZnO, though changes over 0.2 eV within a host all had the right sign. Ten widths in GaN were within 11% on average, but their order was unreliable.", "cross_sections": "Missed badly. 30 of 44 got a value. The 16 that release under three times their relaxation energy were off by a median factor of 10, and by up to 10⁵. The other 14 were off by a median factor of about 6,000, and by up to 10¹⁰ or more, nearly all too low, as were all 7 at attractive centres.", "barriers": "Missed. The cross-sections' own had a value for only 11, which missed by 0.02 eV on average, or as much as their size. Of the 16 classical barriers on the curves, 8 were under 0.1 eV, and the rest were 0.12 to 2.3 eV. So a high barrier or a small cross-section here doesn't show that the real capture is slow."}, "known_error": "A random sample, of 69 levels of 25 defects, was repeated in HSE06 in a cell about twice as large, at one k-point. In gaps over 2 eV the levels moved by 0.3% of the gap on average, the relaxation energies by 1.5% of their mean and the barriers by 5% of theirs. In narrower gaps those were 1.3%, 7% and 27%, the last mostly in a few cases. Cross-sections typically moved under twofold, but at worst by over 10⁵ (in Ge). By the later, fuller set of those repeats, about one in nine distances between the minima, and one in seven Huang–Rhys factors, moved by 10% or more. Searching 26 crossings in all coordinates changed their barriers by about 20% of their mean, and lowered 5 by over 0.1 eV. In a small cell, VASP's HSE06 repeated 172 sums of the two relaxation energies to 0.3% of their mean in the wider gaps, and to 0.5% in the narrower. In one more it ended in another electronic state, and was 55% higher. A barrier that rests on an extended curve is rough. Searching 61 defects again, with three times the random moves, found a lower state at 7 of their 183 stable charges (4%).", "definitions": "Q is the mass-weighted distance along the straight line from the higher charge's minimum (x = 0) to the lower's (x = 1). A charge's relaxation energy is its energy at the other's structure above its own minimum. Its phonon energy is from the cell's curvature along Q about that minimum, and its Huang–Rhys factor counts the phonons in its relaxation. A barrier on the curves is the least classical energy at which the two states meet, with the carrier at its band's edge. Tunnelling or a crossing off the line can make a real activation energy far lower, and a repulsive centre's field adds to it. Marcus's is (released − λ)²/4λ, for the mean relaxation energy λ, where the two are within twofold. A capture is inverted if it releases more than the final charge's relaxation energy. Light's energies are vertical ones, between the level and that band's edge. They're given where they lie in the gap and both charges keep the carrier on the defect, and don't show that it glows. A width is at half height, for a Gaussian. It takes one vibration along the line for all those in the cell, and so is narrower than they would give wherever soft and stiff ones both take part. A cross-section is for direct capture by many phonons alone, into one final structure, and is the coefficient over √(3kT/m), with the density-of-states mass. It leaves out capture through excited or hydrogen-like states, other vibrations, Auger capture and light, so a real one can be far larger. The carrier is taken to be in its band, though many oxides trap holes by themselves. A host's atom between the sites, with an empty site beside it, has sometimes just swung aside by about 1 Å, with its bonds whole. A small v is a vacancy.", "notes_with_values_in_HSE06_unless_they_name_another_method": ["Some of these results are doubtful; see the notes after them."], "band_gap_eV": {"HSE06": 3.14, "DD-r²SCAN": 3.5, "HISS": 3.68, "r²SCAN": 2.61}, "level_above_valence_band_eV": {"HSE06": 2.14, "DD-r²SCAN": 2.32, "HISS": 2.52, "r²SCAN": 1.76}, "distance_between_the_minima_u½Å": {"HSE06": 0.93, "DD-r²SCAN": 1.01, "HISS": 1.13, "r²SCAN": 0.76}, "longest_move_of_an_atom_Å": {"HSE06": 0.08, "DD-r²SCAN": 0.09, "HISS": 0.11, "r²SCAN": 0.06}, "part_of_each_relaxation_energy_from_ions_beyond_the_cell_eV": 0.09, "states": [{"charge": -1, "net_spin_μB": 3, "structure_in_HSE06": "One Ti lies on a 4-fold site of Si, with 4 C at 1.91 to 2.08 Å. A 4-fold site of Si is empty, 2.95 Å from the Ti.", "relaxation_energy_eV": {"HSE06": 0.34, "DD-r²SCAN": 0.37, "HISS": 0.44, "r²SCAN": 0.29}, "phonon_energy_meV": {"HSE06": 50, "DD-r²SCAN": 49, "HISS": 49, "r²SCAN": 53}, "Huang_Rhys_factor": {"HSE06": 5.8, "DD-r²SCAN": 6.5, "HISS": 7.9, "r²SCAN": 4.4}}, {"charge": -2, "net_spin_μB": 2, "structure_in_HSE06": "One Ti lies on a 4-fold site of Si, with 4 C at 1.86 to 2.13 Å. A 4-fold site of Si is empty, 2.86 Å from the Ti.", "relaxation_energy_eV": {"HSE06": 0.28, "DD-r²SCAN": 0.32, "HISS": 0.39, "r²SCAN": 0.26}, "phonon_energy_meV": {"HSE06": 48, "DD-r²SCAN": 47, "HISS": 48, "r²SCAN": 51}, "Huang_Rhys_factor": {"HSE06": 4.8, "DD-r²SCAN": 5.6, "HISS": 7.1, "r²SCAN": 4.0}}], "electron_capture": {"reaction": "Ti_Si–v_Si(-1) + e⁻ → Ti_Si–v_Si(-2)", "centre": "repulsive", "energy_released_eV": {"HSE06": 1.0, "DD-r²SCAN": 1.18, "HISS": 1.16, "r²SCAN": 0.85}, "barrier_rests_on_an_extended_curve_in": "DD-r²SCAN", "barrier_on_the_curves_eV": {"HISS": "not found, as the level stops moving"}, "Marcus's_barrier_eV": {"HSE06": 0.37, "DD-r²SCAN": 0.5, "HISS": 0.33, "r²SCAN": 0.31}, "emitted_light_eV": {"HSE06": 0.71, "DD-r²SCAN": 0.86, "HISS": 0.76, "r²SCAN": 0.59}, "its_width_at_0_K_eV": {"HSE06": 0.3, "DD-r²SCAN": 0.3, "HISS": 0.29, "r²SCAN": 0.31}, "absorbed_light_that_frees_the_carrier_eV": {"HSE06": 1.34, "DD-r²SCAN": 1.55, "HISS": 1.6, "r²SCAN": 1.13}, "doubts_on_the_cross_section": "In HSE06 the capture releases over three times its relaxation energy, where one vibration gives far too little, and other routes usually take over.", "direct_multiphonon_cross_section_at_300_K_cm²": {"HSE06": 9e-22, "DD-r²SCAN": 5.2e-23, "r²SCAN": 7.1e-21}, "its_range_among_the_hybrids_in_decades": 1.2, "in_HSE06": {"coupling_eV_per_u½Å": 0.0082, "coupling_taken_at": "Ti_Si–v_Si(-2)", "Sommerfeld_factor_at_300_K": 0.014, "coefficient_at_300_K_cm³_per_s": 1.8e-14, "cross_section_cm²": {"150 K": 2e-22, "450 K": 2.3e-21}, "its_activation_energy_near_300_K_eV": 0.06}}, "hole_capture": {"reaction": "Ti_Si–v_Si(-2) + h⁺ → Ti_Si–v_Si(-1)", "centre": "attractive", "energy_released_eV": {"HSE06": 2.14, "DD-r²SCAN": 2.32, "HISS": 2.52, "r²SCAN": 1.76}, "barrier_rests_on_an_extended_curve_in": "HSE06, DD-r²SCAN and HISS", "barrier_on_the_curves_eV": {"HSE06": "over 2.5", "DD-r²SCAN": "over 2.5", "HISS": "over 2.5"}, "Marcus's_barrier_eV": {"HSE06": "over 2.5", "DD-r²SCAN": "over 2.5", "HISS": "over 2.5", "r²SCAN": 2.03}, "emitted_light_eV": {"HSE06": 1.8, "DD-r²SCAN": 1.95, "HISS": 2.08, "r²SCAN": 1.47}, "its_width_at_0_K_eV": {"HSE06": 0.36, "DD-r²SCAN": 0.36, "HISS": 0.38, "r²SCAN": 0.35}, "absorbed_light_that_frees_the_carrier_eV": {"HSE06": 2.43, "DD-r²SCAN": 2.64, "HISS": 2.92, "r²SCAN": 2.02}, "doubts_on_the_cross_section": "In HSE06 the capture releases over three times its relaxation energy, where one vibration gives far too little, and other routes usually take over. An attractive centre often captures much faster through its hydrogen-like states.", "direct_multiphonon_cross_section_at_300_K_cm²": {"HSE06": "under 1e-24", "DD-r²SCAN": "under 1e-24", "HISS": "under 1e-24", "r²SCAN": 1.9e-24}, "in_HSE06": {"coupling_eV_per_u½Å": 0.0024, "coupling_taken_at": "Ti_Si–v_Si(-1)", "Sommerfeld_factor_at_300_K": 27.0}}, "agreement_between_methods": {"the_level_lies": {"in the gap's upper half": "HSE06, DD-r²SCAN, HISS and r²SCAN"}, "the_lower_barrier_on_the_curves_is": {"the electron's": "HSE06, DD-r²SCAN and r²SCAN"}, "the_electron's_capture_is": {"inverted": "HSE06, DD-r²SCAN, HISS and r²SCAN"}, "the_hole's_capture_is": {"inverted": "HSE06, DD-r²SCAN, HISS and r²SCAN"}, "range_of_λ_among_the_hybrids_as_percent_of_its_mean": 29}, "atoms_in_HSE06": {"orbital_that_takes_the_carrier": "By Löwdin's projections at x = 0.5 and one k-point, which can make like atoms differ, it has 31% on C6 (mostly p), 25% on C1 (mostly p), 8% on Ti1 (mostly d) and 5% on C4 (mostly p), and 4% on the half of the atoms that is furthest from the defect.", "bonds_and_near_distances_that_change_most_Å_from_-1_to_-2": ["C6–Ti1 3.031 → 2.941", "C6–C4 3.395 → 3.334", "C5–C1 3.249 → 3.307", "C5–C6 3.406 → 3.349", "C7–Ti1 2.078 → 2.132", "C1–Ti1 1.912 → 1.865", "C6–Si1 1.860 → 1.818", "Si3–C1 1.816 → 1.781", "C1–Si2 1.816 → 1.781"], "shortest_distances_between_a_vacancy's_neighbours_Å": ["C–C 3.25 → 3.31 (3.09 in the perfect crystal)", "C–C 3.25 → 3.31 (3.09 in the perfect crystal)", "C–C 3.34 → 3.34 (3.09 in the perfect crystal)", "C–C 3.39 → 3.33 (3.08 in the perfect crystal)", "C–C 3.41 → 3.35 (3.08 in the perfect crystal)", "C–C 3.39 → 3.40 (3.08 in the perfect crystal)"], "columns": "atom | place at x = 0, in Å from the defect's middle | move to x = 1, in Å | moments at x = 0 and 1, in μB | Bader charges likewise", "nearest_atoms": ["Ti1 | 0.76 -0.44 1.19 | -0.04 0.03 -0.07 | 0.06 0.04 | 1.87 1.85", "C1 | -0.86 0.49 0.77 | -0.02 0.01 0.06 | 0.28 0.03 | -2.17 -2.32", "C2 | 0.77 -2.38 0.67 | -0.01 0.00 -0.01 | 0.00 0.00 | -2.67 -2.70", "C3 | 2.45 0.52 0.67 | 0.00 0.01 -0.01 | 0.00 0.00 | -2.67 -2.70", "C4 | -0.76 2.39 -1.87 | 0.00 0.01 -0.01 | 0.54 0.55 | -2.31 -2.30", "C5 | -2.46 -0.54 -1.87 | -0.01 -0.01 -0.01 | 0.54 0.55 | -2.31 -2.30", "C6 | 0.95 -0.55 -1.84 | -0.07 0.04 0.02 | 0.53 0.14 | -2.32 -2.67", "C7 | 0.78 -0.45 3.26 | 0.00 0.00 -0.01 | 0.01 0.00 | -2.67 -2.69", "Si1 | 0.78 -0.45 -3.69 | 0.01 0.00 0.06 | 0.05 0.01 | 2.86 2.86", "Si2 | -0.77 2.22 1.31 | 0.00 -0.01 0.02 | 0.03 0.01 | 2.87 2.88", "Si3 | -2.31 -0.45 1.31 | 0.01 0.01 0.02 | 0.03 0.01 | 2.87 2.88"]}, "curves_in_HSE06": {"columns": "x | Q in u½Å | the cell's energy in eV above its own minimum, of Ti_Si–v_Si(-1) | of Ti_Si–v_Si(-2). Brackets mark a point that the curve leaves out, as one charge's electrons are changing their state there or before it, and a dash one that wasn't obtained.", "points": ["-3.16 | -2.92 | 2.594 | –", "-2.31 | -2.14 | 1.398 | (2.087)", "-1.52 | -1.40 | 0.601 | 1.148", "-0.74 | -0.68 | 0.142 | 0.530", "0.00 | 0.00 | 0.000 | 0.195", "0.25 | 0.23 | 0.016 | 0.118", "0.50 | 0.46 | 0.064 | 0.055", "0.75 | 0.69 | 0.143 | 0.014", "1.00 | 0.93 | 0.252 | 0.000", "1.78 | 1.65 | 0.786 | 0.152", "2.55 | 2.36 | 1.570 | 0.604", "3.36 | 3.11 | 2.634 | 1.399", "4.21 | 3.90 | (4.011) | 2.596"]}, "host_crystal": {"primitive_cell_Å": ["3.0779 0.0000 0.0000", "-1.5390 2.6655 0.0000", "0.0000 0.0000 10.0772"], "supercell_matrix": [[0, 4, 0], [2, -1, -1], [-5, -2, 0]], "nearest_image_Å": 12.3, "means_over_directions_in_r²SCAN": {"optical_permittivity": 6.64, "static_permittivity": 10.0, "mean_longitudinal_optical_phonon_meV": 121}, "masses_of_one_band_and_valley_in_HSE06": {"electron": {"density_of_states": 0.35, "harmonic_mean": 0.34}, "hole": {"density_of_states": 1.6, "harmonic_mean": 0.68}}}, "notes_on_the_results": {"notes_with_values_in_HSE06_unless_they_name_another_method": ["The search for starts, in HSE06 or r²SCAN, met a state well under its own lowest Ti_Si–v_Si(-1), at this charge or another, in which the host had rearranged further or another defect had formed. That state wasn't taken as a start.", "In the search for starts Ti_Si–v_Si(-1) had another spin within 0.1 eV, so its spin is undecided.", "In DD-r²SCAN the carrier moves to other atoms on the way to the conduction band, and the curves follow it. Its first orbital might give a lower barrier.", "In HISS the level stops moving along the line before it reaches the conduction band. An excited state, which an extended curve may follow, or other motions could still take it there, so this doesn't show that electrons are captured slowly.", "In HISS the carrier moves to other atoms on the way to the conduction band, and the curves follow it. Its first orbital might still reach the band."]}, "run_times": ["HSE06 relaxation and search for lower electronic states in our DFT code, 3 runs (159 atoms): 26 to 51 s each on one H100.", "HSE06 in our DFT code: both charges' relaxations, the points of both curves, and the searches for lower electronic states (159 atoms): 222 s on one H100.", "HSE06 relaxation of the perfect supercell, and band edges in the primitive cell, in our DFT code (160 atoms): 12 s on one H200.", "HSE06 electron–phonon couplings with the band edges in our DFT code (159 atoms): 134 s on one H100.", "DD-r²SCAN in our DFT code: both charges' relaxations, the points of both curves, and the searches for lower electronic states (159 atoms): 265 s on one H100.", "DD-r²SCAN relaxation of the perfect supercell, and band edges in the primitive cell, in our DFT code (160 atoms): 15 s on one H100.", "HISS in our DFT code: both charges' relaxations, the points of both curves, and the searches for lower electronic states (159 atoms): 264 s on one H100.", "HISS relaxation of the perfect supercell, and band edges in the primitive cell, in our DFT code (160 atoms): 33 s on one H200.", "r²SCAN in our DFT code: both charges' relaxations, the points of both curves, and the searches for lower electronic states (159 atoms): 1,450 s on 32 vCPUs (AMD EPYC 9755).", "r²SCAN relaxation of the perfect supercell, and band edges in the primitive cell, in our DFT code (160 atoms): 17 s on 32 vCPUs (AMD EPYC)."]}